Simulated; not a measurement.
{"formula": "PbReO4I", "space_group": "Pmn2_1", "property": "effective masses", "method": {"name": "r²SCAN without spin–orbit coupling or phonons, as the bare bands' conductivity masses, averaged over each edge's carriers at 300 K", "program": "The DFT code and BoltzTraP2 26.3.1", "known_error": "Without spin–orbit coupling, masses in compounds of Tl, Pb, Bi, Po or At can be far off, and in our tests on two lead chalcogenides were about four times the measured ones or more."}, "notes": ["A carrier's mass is the harmonic mean over directions.", "The distance to the next band is the least at one k-point, among the states within 0.1 eV of the edge.", "Spin–orbit coupling on its heavy atoms can change the masses markedly.", "Values are capped at 50 mₑ. A heavier mass is only rough, and the interpolation's noise can make it far too light.", "Coordinates of k are in the reciprocal axes of the conventional cell.", "The remaining notes are on the crystal's structure and ground state.", "The gap in r²SCAN is typically 20 to 30% too narrow, by our tests.", "With spin–orbit coupling a gap in r²SCAN is usually too narrow, so it needn't be nearer the real one than the gap without."], "caution": "The crystal's structure or ground state is in some doubt; see the notes after the results.", "structure": {"cell": {"a": 5.997, "b": 9.935, "c": 4.806}, "sites": [["Pb", "2a", 0, 0.199, 0], ["Re", "2a", 0, 0.6167, -0.0366], ["O", "2a", 0, 0.4515, 0.8499], ["O", "2a", 0, 0.6153, 0.3194], ["O", "4b", 0.2399, 0.6994, 0.8524], ["I", "2a", 0, 0.9579, 0.4295]], "relaxed_in": "r²SCAN", "starting_structure": "a calculated one from the Open Quantum Materials Database"}, "values": {"electron_mass_mₑ": 2.9, "electron_masses_by_direction_mₑ": {"along c": 2.5, "along a": 2.8, "along b": 3.5}, "electron_density_of_states_mass_mₑ": 4.6, "effective_density_of_conduction_states_at_300_K_per_cm3": 2.5e+20, "conduction_bottom_at": "zone-boundary point k = (0.5, 0, 0.5)", "distance_to_the_next_conduction_band_eV": 0.0, "hole_mass_mₑ": 0.73, "hole_masses_by_direction_mₑ": {"along a": 0.3, "along c": 1.3, "along b": "over 50"}, "hole_density_of_states_mass_mₑ": 6.4, "effective_density_of_valence_states_at_300_K_per_cm3": 4.1e+20, "valence_top_at": "zone-boundary point k = (0.5, 0.5, 0.5)", "distance_to_the_next_valence_band_eV": 0.0}, "ground_state": {"method": "r²SCAN", "program": "dft", "energy_above_hull_meV_per_atom": 19, "magnetic_order": "none"}, "notes_on_the_results": {"notes": ["Two bands meet at the conduction bottom, to within 5 meV.", "The valence band comes within 0.02 eV of its top at the zone-boundary point k = (0.5, 0, 0.5) too.", "Holes, whose edge lies at the zone-boundary point k = (0.5, 0.5, 0.5): 0.30 mₑ along a, 1.26 along c and over 87 along b, with a harmonic mean of 0.73. Their band comes within 0.02 eV of that edge at the zone-boundary point k = (0.5, 0, 0.5), where the gap counts as direct. Their density-of-states mass, with all bands and valleys, is 6.43 mₑ. Two bands meet at the edge, to within 5 meV.", "The remaining notes are on the crystal's structure and ground state.", "The crystal's relaxation moved far from the starting structure."]}, "run_times": {"this_property": ["r²SCAN single point with band energies, 2 runs (14 atoms, 36 k-points): 29 s (bands at 42 k-points) and 29 s (bands at 2 k-points) on 4 vCPUs (Intel Xeon).", "r²SCAN single point with band energies, 5 runs (14 atoms, 36 k-points): from 21 s (bands at 254 k-points) to 47 s (bands at 256 k-points) on 16 vCPUs (Intel Xeon), summing to 2.8 min.", "BoltzTraP2, band interpolation and Boltzmann transport (14 atoms, 7 bands, 767 irreducible k-points): 19 s on 4 vCPUs (Intel Xeon).", "Together these used 50 vCPU-minutes."]}}